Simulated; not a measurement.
{"formula": "TlFeTeO6", "space_group": "P-31c", "property": "band gap and magnetic moments under pressure", "method": {"name": "r²SCAN+U (U = 2.5 eV on Fe), from cells of slightly less and more volume with the shape and atoms relaxed, at 0 K", "program": "dft", "known_error": "In our tests of r²SCAN on nine mostly stiff crystals without moments, the gap's dE/d ln V was on average 1.0 eV from the measured one and its dE/dP 7 meV per GPa, though a soft crystal's error per GPa can be many times that, and those tests say nothing of a magnet's slopes."}, "notes": ["The slopes leave out spin–orbit coupling, which can change them.", "The remaining notes are on the crystal's structure and ground state.", "In our tests on oxides, the gap in r²SCAN with a U missed measured ones by 0.5 eV on average, and was about as often too wide as too narrow.", "r²SCAN+U can choose the wrong magnetic order, or give one to a crystal that really has none."], "structure": {"cell": {"a": 5.201, "c": 9.397}, "sites": [["Tl", "2b", 0, 0, 0], ["Fe", "2c", "1/3", "2/3", 0.25], ["Te", "2d", "2/3", "1/3", 0.25], ["O", "12i", 0.0125, 0.3694, 0.6371]], "relaxed_in": "r²SCAN+U (U = 2.5 eV on Fe)", "starting_structure": "a guess, made by putting other elements into another crystal's structure, and relaxing or resizing it with learned potentials"}, "values": {"gap_slope_with_pressure_meV_per_GPa": 46.7, "gap_slope_with_log_volume_eV": -6.6, "least_direct_gap_slope_with_log_volume_eV": -6.5, "log_moment_slope_with_log_volume": -0.02, "hydrostatic_bulk_modulus_GPa": 141}, "ground_state": {"method": "r²SCAN+U", "program": "dft", "energy_above_hull_meV_per_atom": 13, "band_gap_eV": 0.95, "band_gap_with_spin_orbit_eV": 0.96, "magnetic_order": "antiferromagnetic"}, "notes_on_the_results": {"notes": ["With 2% less and more volume (steps of 0.02 in ln V), and the shape and atoms relaxed, in the same magnetic order, the pressure changes by +2.98 and −2.68 GPa, which is a bulk modulus of 141 GPa. Each 1% of volume changes a by 0.21% and c by 0.58%.", "The r²SCAN+U gap changes by +131 meV when squeezed and by −133 meV when stretched, so dE/d ln V is −6.60 eV and dE/dP is 46.7 meV per GPa.", "The least direct gap changes by +129 meV when squeezed and by −131 meV when stretched, so its dE/d ln V is −6.50 eV and its dE/dP is 46.0 meV per GPa.", "The integral of the spin density's size, which is 0.55 μB per atom, changes by +0.03% when squeezed and by −0.04% when stretched, so d ln m/d ln V is −0.02."]}, "run_times": {"this_property": ["r²SCAN+U relaxation in a fixed cell, 7 runs (36 atoms, 90 k-points, spin-polarised): from 71 s (2 steps) to 3.2 min (6 steps) on 16 vCPUs (Intel Xeon), summing to 17 min.", "r²SCAN+U single point with band energies, 3 runs (36 atoms, 90 k-points, spin-polarised): from 89 s (bands at 63 k-points) to 1.8 min (bands at 57 k-points) on 16 vCPUs (Intel Xeon), summing to 5.0 min.", "Together these used 5.9 vCPU-hours."]}}